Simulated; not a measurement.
{"formula": "V4CrRu5", "space_group": "P4/mmm", "property": "relaxed structure and formation energy", "method": {"name": "r²SCAN", "program": "dft", "known_error": "On magnetic metals in our tests, it missed measured formation enthalpies by 0.08 eV per atom and volumes by 2% on average. Its competing phases and elements may have used any of our builds. Put on one zero, their energies agreed within 0.13 meV per atom in nine of ten, but about one magnetic run in fifty ended in another state."}, "notes": ["A learned potential took the relaxation's first steps, and DFT finished it. No distortion of lower symmetry was looked for, except any that an order of spins or orbitals brings, so the crystal may be unstable against one.", "The hull is built from a list of measured and predicted phases of these elements, in the same method. Most of those were relaxed by a learned potential and then loosely by DFT, which in a few left the potential's cell as it was.", "In our tests the cohesive energies of 22 transition metals missed by 0.4 eV per atom on average, and a compound carries its elements' errors in proportion.", "The states at the Fermi level are averaged over about 0.1 eV.", "A label such as V1 counts that element's sites, in the structure's order.", "The formation energy is relative to bcc V, antiferromagnetic bcc Cr and hcp Ru.", "Our list of phases has no other structure of this formula, so none was compared.", "r²SCAN puts the magnetic metals Cr, Fe and Co too low in energy beside many of their compounds, so one that has been made can seem unstable, most of all where that element is among its competing phases. In our tests, the formation energies of CoSb, Co₂P, Zr₂Co, HfCo₂, FeGe, FeSi and Cr₃Si lay about 0.1 to 0.2 eV per atom above measured ones, but those of Pt's alloys with Cr or Fe (CrPt₃, FePt, FePt₃ and Fe₃Pt) lay about as far below.", "r²SCAN can give a metal moments that are too large, or that the real one lacks, and can choose the wrong order."], "structure": {"cell": {"a": 2.992, "c": 15.144}, "sites": [["V", "2g", 0, 0, 0.1977], ["V", "2g", 0, 0, 0.3999], ["Cr", "1a", 0, 0, 0], ["Ru", "1d", 0.5, 0.5, 0.5], ["Ru", "2h", 0.5, 0.5, 0.1137], ["Ru", "2h", 0.5, 0.5, 0.3037]], "relaxed_in": "r²SCAN", "before_relaxation": {"source": "a calculated one from the Alexandria database", "space_group": "P4/mmm", "cell": {"a": 3.012, "c": 15.075}, "sites": [["V", "2g", 0, 0, 0.1962], ["V", "2g", 0, 0, 0.3985], ["Cr", "1a", 0, 0, 0], ["Ru", "1d", 0.5, 0.5, 0.5], ["Ru", "2h", 0.5, 0.5, 0.1049], ["Ru", "2h", 0.5, 0.5, 0.3011]]}}, "values": {"formation_energy_eV_per_atom": -0.243, "energy_above_hull_meV_per_atom": 37, "cohesive_energy_eV_per_atom": 5.61, "band_gap_eV": 0.0, "states_at_fermi_level_per_eV_per_atom": 0.82, "unenhanced_sommerfeld_coefficient_mJ_per_K2_per_mol_of_atoms": 1.94, "density_g_per_cm3": 9.32, "volume_Å3_per_atom": 13.56, "magnetic_order": "ferrimagnetic", "kind_of_order_is_decided_in_this_method": true, "net_moment_μB_per_formula_unit": 1.12, "dimensions_of_bonding": 3, "is_polar": false, "nearest_neighbours_Å": {"V–Ru": 2.47, "Cr–Ru": 2.73}, "neighbours": {"V1": "8 Ru (4 at 2.47 and 4 at 2.66 Å), 5 V (4 at 2.99 and 1 at 3.06 Å) and 1 Cr at 2.99 Å", "V2": "8 Ru (4 at 2.57 and 4 at 2.60 Å) and 6 V (4 at 2.99, 1 at 3.03 and 1 at 3.06 Å)", "Cr": "8 Ru at 2.73 Å, 4 Cr at 2.99 Å and 2 V at 2.99 Å", "Ru1": "8 V at 2.60 Å and 6 Ru (2 at 2.97 and 4 at 2.99 Å)", "Ru2": "4 V at 2.47 Å, 4 Cr at 2.73 Å and 5 Ru (1 at 2.88 and 4 at 2.99 Å)", "Ru3": "8 V (4 at 2.57 and 4 at 2.66 Å) and 6 Ru (1 at 2.88, 1 at 2.97 and 4 at 2.99 Å)"}, "lowest_mixture_of_other_formulas": [{"formula": "V3Ru5", "space_group": "Pbam", "share_of_atoms": 0.65, "formation_energy_eV_per_atom": -0.29, "structure_is_by_analogy": true}, {"formula": "V5Ru3", "space_group": "Cmmm", "share_of_atoms": 0.25, "formation_energy_eV_per_atom": -0.367, "structure_is_from": "Alexandria"}, {"formula": "Cr", "share_of_atoms": 0.1}], "energy_above_that_mixture_meV_per_atom": 37}, "notes_on_the_results": {"notes": ["Against the structure on which the magnetic orders were first compared, the lowest one's relaxation shifts atoms by up to 0.07 Å."]}, "run_times": {"relaxation_and_ground_state": ["The learned potential PET-OMat, first guess at the structure, which DFT may not use (10 atoms): 9 s on 4 vCPUs (AMD EPYC).", "r²SCAN single point, 9 runs (10 atoms): from 12 s (64 k-points, spin-polarised) to 79 s (324 k-points, spin-polarised, light settings) on 4 vCPUs, summing to 5.6 min.", "r²SCAN single point, 7 runs (spin-polarised): from 12 s (20 atoms, 162 k-points, light settings) to 2.0 min (40 atoms, 128 k-points, light settings) on 16 vCPUs, summing to 5.5 min.", "r²SCAN relaxation, 4 runs (spin-polarised): from 17 s (10 atoms, 324 k-points, 6 steps) to 61 s (20 atoms, 243 k-points, 9 steps) on 16 vCPUs (AMD EPYC), summing to 2.6 min.", "r²SCAN single point, 2 runs (20 atoms, 200 k-points, spin-polarised, light settings): 47 to 65 s each on 16 vCPUs (AMD EPYC).", "r²SCAN single point with band energies (20 atoms, 324 k-points, bands at 106 k-points, spin-polarised): 45 s on 16 vCPUs (AMD EPYC).", "Together these used 3.2 vCPU-hours."]}}